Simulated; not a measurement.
{"formula": "YSc2RhGa3Ge2", "space_group": "Amm2", "property": "plasma frequency and Fermi velocity", "method": {"name": "r²SCAN", "program": "The DFT code and BoltzTraP2 26.3.1", "known_error": "In our tests on 28 metals, its plasma frequencies missed the measured ones by 13% in the median and were mostly too high, most of all in the magnets Fe and FeSn, at 1.7 and 2.6 times the measured."}, "notes": ["BoltzTraP2 interpolated the bands from 225 irreducible k-points. The sums over the Fermi surface are at 300 K, without spin–orbit coupling. The plasma frequency is Drude's, unscreened. All electrons are taken to have one mean free path λ, which isn't calculated. Correlations that make electrons heavier are left out."], "structure": {"cell": {"a": 4.104, "b": 11.794, "c": 6.691}, "sites": [["Y", "2a", 0, 0, 0], ["Sc", "4d", 0, 0.2056, 0.382], ["Rh", "2a", 0, 0, 0.5714], ["Ga", "2b", 0.5, 0, 0.3455], ["Ga", "4e", 0.5, 0.1188, 0.6994], ["Ge", "4e", 0.5, 0.1722, 0.0849]], "relaxed_in": "r²SCAN", "starting_structure": "a calculated one from the Open Quantum Materials Database"}, "values": {"plasma_frequency_eV": 2.74, "rms_fermi_velocity_1e5_m_per_s": 4.54, "resistivity_times_mean_free_path_1e-16_ohm_m2": 30.8, "lowest_plasma_frequency_eV": 2.52, "highest_plasma_frequency_eV": 2.98, "resistivity_times_mean_free_path_along_best_axis_1e-16_ohm_m2": 23.3, "resistivity_times_mean_free_path_along_worst_axis_1e-16_ohm_m2": 37.2}, "ground_state": {"method": "r²SCAN", "program": "dft", "energy_above_hull_meV_per_atom": 6, "magnetic_order": "none"}, "notes_on_the_results": {"notes": ["The plasma frequency is 2.98 eV along a, 2.69 along b and 2.52 along c, with a root mean square of 2.74. On their own k-mesh, these sums have 0.25 states per eV and atom at the Fermi level.", "The resistivity times λ is 23.3 × 10⁻¹⁶ Ω m² along a, 36.3 along b and 37.2 along c, with a harmonic mean of 30.8."]}, "run_times": {"this_property": ["r²SCAN single point with band energies (9 atoms, 288 k-points, bands at 96 k-points): 23 s on 4 vCPUs (AMD EPYC).", "r²SCAN single point with band energies, 2 runs (9 atoms, 288 k-points): 12 s (bands at 225 k-points) and 31 s (bands at 320 k-points) on 16 vCPUs (AMD EPYC).", "BoltzTraP2, band interpolation and Boltzmann transport, 2 runs (9 atoms, 6 bands): 4 s (96 irreducible k-points) and 4 s (225 irreducible k-points) on 4 vCPUs (AMD EPYC).", "Together these used 14 vCPU-minutes."]}}